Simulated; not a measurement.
{"formula": "CsSbSe2", "space_group": "P2_1/c", "property": "relaxed structure and formation energy", "method": {"name": "r²SCAN+rVV10", "program": "dft", "known_error": "On compounds with a large volume per atom in our tests, it missed measured formation enthalpies by 0.06 eV per atom and volumes by 1.7% on average. Its competing phases and elements may have used one too. Put on one zero, their energies agreed within 0.13 meV per atom in nine of ten, but about one magnetic run in fifty ended in another state."}, "notes": ["A learned potential took the relaxation's first steps, and DFT finished it. No distortion of lower symmetry was looked for, except any that an order of spins or orbitals brings, so the crystal may be unstable against one.", "The values with spin–orbit coupling rest on a further run, with no atom moved. All the others leave it out.", "The hull is built from a list of measured and predicted phases of these elements, in the same method. Most of those were relaxed by a learned potential and then loosely by DFT, which in a few left the potential's cell as it was.", "A label such as Se1 counts that element's sites, in the structure's order.", "The formation energy is relative to bcc Cs, rhombohedral Sb and trigonal Se.", "The relaxed crystal is itself among the listed phases, one from the Materials Project.", "The gap in r²SCAN+rVV10 is typically 20 to 30% too narrow, by our tests."], "values": {"formation_energy_eV_per_atom": -0.848, "energy_above_hull_meV_per_atom": 0, "cohesive_energy_eV_per_atom": 3.09, "band_gap_eV": 1.54, "gap_is_direct": false, "least_direct_gap_eV": 1.79, "density_g_per_cm3": 4.87, "volume_Å3_per_atom": 35.17, "magnetic_order": "none", "formation_energy_with_spin_orbit_eV_per_atom": -0.844, "band_gap_with_spin_orbit_eV": 1.51, "least_direct_gap_with_spin_orbit_eV": 1.77, "dimensions_of_bonding": 3, "is_polar": false, "nearest_neighbours_Å": {"Sb–Se": 2.55, "Cs–Se": 3.64}, "neighbours": {"Cs": "9 Se at 3.64 to 4.27 Å and 1 Sb at 3.82 Å", "Sb": "4 Se at 2.55 to 3.02 Å [SbSe₄, with angles of 87 to 177°]", "Se1": "2 Sb at 2.58 and 2.81 Å (99° apart) and 4 Cs at 3.64 to 3.73 Å", "Se2": "2 Sb at 2.55 and 3.02 Å (93° apart) and 5 Cs at 3.73 to 4.27 Å"}, "lowest_mixture_of_other_formulas": [{"formula": "Cs3Sb5Se9", "space_group": "C2/m", "share_of_atoms": 0.708, "formation_energy_eV_per_atom": -0.692, "structure_is_from": "the Materials Project"}, {"formula": "Cs3SbSe3", "space_group": "P2_13", "share_of_atoms": 0.292, "formation_energy_eV_per_atom": -1.161, "structure_is_from": "the Materials Project"}], "energy_above_that_mixture_meV_per_atom": -19}, "measured": ["Measured at an unlisted temperature: a = 15.470 Å, b = 10.161 Å, c = 7.422 Å and β = 77.93° (Doklady Akademii Nauk SSSR 252, 872, 1980; COD 1540205). The relaxed volume is 1.4% smaller. The relaxed crystal is more symmetric than the measured one: its cell's shape differs by strains of up to 2.0%, and its atoms are displaced by up to 0.19 Å. The measured crystal has twice as many atoms in its primitive cell.", "Measured: density 4.92 g/cm³ (direct density measurement).", "Measured: volume 35.65 Å³/atom (diffraction)."], "structure": {"cell": {"a": 7.571, "b": 10.191, "c": 7.477, "beta": 102.74}, "sites": [["Cs", "4e", 0.1655, 0.0614, 0.2881], ["Sb", "4e", 0.4096, 0.6692, 0.369], ["Se", "4e", 0.1724, 0.7476, 0.5453], ["Se", "4e", 0.3233, 0.07, 0.7964]], "relaxed_in": "r²SCAN+rVV10", "before_relaxation": {"source": "a calculated one from the Materials Project", "space_group": "P2_1/c", "cell": {"a": 7.853, "b": 10.26, "c": 7.509, "beta": 102.31}, "sites": [["Cs", "4e", 0.157, 0.064, 0.2856], ["Sb", "4e", 0.4108, 0.6661, 0.3627], ["Se", "4e", 0.1856, 0.748, 0.5441], ["Se", "4e", 0.3216, 0.0711, 0.8012]]}}, "notes_on_the_results": {"notes": ["Through its 4 Se, Sb shares an edge with 1 Sb, and corners with 2 Sb (Sb–Se–Sb 99°). That count leaves out Cs.", "Learned potentials relaxed some other structures of this formula and put them higher, and DFT didn't calculate them. The nearest is in space group R-3m, and is estimated to lie about 60 meV per atom higher.", "No moments survive from a start with parallel spins.", "The band gap is indirect, from a point near k = (0.01, 0, 0.37) to the zone-boundary point k = (0.5, 0, 0). The least direct gap lies at the zone-boundary point k = (0.5, 0, 0). Here k is in the reciprocal axes of the conventional cell."]}, "run_times": {"relaxation_and_ground_state": ["r²SCAN+rVV10 single point, 2 runs (16 atoms): 18 s (12 k-points) and 63 s (16 k-points, spin-polarised) on 4 vCPUs.", "r²SCAN+rVV10 relaxation, 2 runs (16 atoms): 33 s (72 k-points, 2 steps) and 50 s (16 k-points, 10 steps) on 4 vCPUs (Intel Xeon).", "r²SCAN+rVV10 single point with band energies, 2 runs (16 atoms, 16 k-points): 39 s (bands at 28 k-points) and 40 s (bands at 71 k-points) on 4 vCPUs (Intel Xeon).", "r²SCAN+rVV10+SOC single point with band energies (16 atoms, 12 k-points, bands at 15 k-points): 42 s on 4 vCPUs (AMD EPYC 9R45).", "Together these used 19 vCPU-minutes."]}}